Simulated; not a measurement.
{"formula": "RhSbS", "space_group": "P2_13", "property": "Mössbauer parameters", "of": {"nucleus": "121Sb"}, "method": {"name": "r²SCAN", "program": "our DFT code", "known_error": "In our tests its isomer shifts missed 16 measured ones by 0.5 mm/s on average, and its quadrupole couplings missed 83 measured ones of various elements, three of them Sb's, by 10% in the median."}, "notes": ["The parameters are for atoms at rest. The coupling is eQVzz, for a tabulated quadrupole moment Q of −543 mb (Stone, IAEA, INDC(NDS)-0833, 2021).", "The isomer shift is against InSb, from the density at the nucleus by a straight line that is fitted to measured shifts. In our tests that line put InSb itself at +0.47 mm/s, and not at zero. How well it ranks similar crystals hasn't been tested.", "Spin–orbit coupling is left out, which can move the gradients at and beside Sb. In our tests it moved some heavy elements' by next to nothing, and Bi's in Bi₂Se₃ by over half."], "caution": "The crystal's structure or ground state is in some doubt; see the notes after the results.", "structure": {"cell": {"a": 6.07}, "sites": [["Rh", "4a", 0.261, 0.261, 0.261], ["Sb", "4a", 0.6296, 0.6296, 0.6296], ["S", "4a", 0.8674, 0.8674, 0.8674]], "relaxed_in": "r²SCAN", "starting_structure": "a calculated one from the Materials Project"}, "values": {"sites": {"Sb": {"isomer_shift_mm_per_s": -0.39, "quadrupole_coupling_mm_per_s": -17.26, "Vzz_1e21_V_per_m2": 39.4, "asymmetry": 0, "Vzz_axis": "along ⟨111⟩ (towards a neighbouring S)"}}}, "ground_state": {"method": "r²SCAN", "program": "our DFT code", "energy_above_hull_meV_per_atom": 0, "magnetic_order": "none"}, "notes_on_the_results": {"notes": ["By Löwdin's projections, Sb's valence shell holds 1.64 s and 2.98 p electrons, of which the p orbital along the axis of Vzz holds 0.75 electrons, and the two across it 1.12 each on average. These counts move charge from anions to cations, so they compare only between sites with like neighbours, and to about 0.03 electron. They can explain a change of tens of percent in a gradient, but no smaller one. In a few test crystals an s electron was worth about −19 mm/s of shift, and a p electron +1.", "The remaining notes are on the crystal's structure and ground state.", "Only estimates put some other structures of this formula higher, so one may still be lower. They rest partly on a stored DFT result in VASP's r²SCAN+D3, shifted by a fit to the scale of our DFT code's r²SCAN, and partly on a structure that a learned potential relaxed, and DFT didn't.", "Without spin–orbit coupling, a narrow gap in r²SCAN of a compound of Sb, Te, Hg or Tl can be too wide as well as too narrow."]}, "run_times": {"this_property": ["Our DFT code, r²SCAN single point with electric field gradients (12 atoms, 250 k-points): 7 s on 4 vCPUs (AMD EPYC).", "Our DFT code, r²SCAN single point (12 atoms, 250 k-points): 9 s on 4 vCPUs (AMD EPYC).", "Together these used 64 vCPU-seconds."]}}